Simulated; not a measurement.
{"step": "cyclo[C(CH2CH3)(SiH2)CHCHCHCH]* → (EtCp)* + SiH2*", "abbreviations": {"EtCp": "ethylcyclopentadienyl, C7H9"}, "face": "NiSi(111)", "about": "Part of a network of reactions for the thermal atomic layer deposition of NiSi on itself. The slab was cut from the crystal at rev-vdW-DF2's lattice (a = 5.156, b = 3.364, c = 5.600 Å), and is 8.2 Å thick, with its lowest 57% of atoms held and Ni and Si outermost. In rev-vdW-DF2 it had the lowest surface energy, by only 1 to 3%, of 39 endings of 9 low-index faces that aren't polar, each in its smallest cell, at chemical potentials midway between those of the film's equilibria with its two neighbouring solids. In rev-vdW-DF2's tests of this slab with Cl, CO and an adatom, a finer k-mesh than the energies' moved an energy of adsorption by up to 0.01 eV (0.8%), a wider cell (where the site was the same) by 0.009 eV (0.7%), and more held layers by 0.03 eV (2.3%), where the percentages are of those energies' mean size.", "method": "Plane-wave PAW DFT in our DFT code. rev-vdW-DF2 made the structures and vibrations, from starts that learned potentials proposed, and r²SCAN+rVV10, optB88-vdW and RPBE are single points on those structures. optB88-vdW is close kin to rev-vdW-DF2, so their agreement shows little, and RPBE has no dispersion, so it binds large fragments too weakly. A star marks what is adsorbed. Each fragment is alone in its cell on a clean face, where a film that grows is crowded and rough. Energies are electronic, with no zero-point energy unless they say so. The slab is Ni42Si48, with its lowest 51 atoms held, in a cell of 1.16 nm² by 27.5 Å, with a dipole correction. Its k-mesh is 2×2 shifted for structures and 3×3 shifted for energies, which are extrapolated from a Gaussian smearing of 0.2 eV. Each energy had a search for lower electronic states. rev-vdW-DF2's also tested for a magnet, and the other methods have spin only where it found one. Wavenumbers are with the slab held still, so by the reduced mass the stretch of a bond to one of its atoms is too low, by up to about half where that atom is much the lighter. Reactants and products are each at their lowest found, and apart, from runs that aren't among those timed here. Atoms count as bonded within 1.22 times the sum of their covalent radii plus 0.1 Å, and hollows of different stacking aren't told apart.", "search": "The learned potential PET-MAD began 18 scans and 40 guesses with the bonds half made, and refined the lowest, which it also tried at 24 other places. Another learned potential climbed from 32 copies of the lowest tops. DFT tried 3 of the lowest paths, and a lower one may exist. Moves between sites and conformers are taken to be faster than the step. One calculator jumped between all these structures, which is the likely cause of any warning on its trajectory's energy.", "known_errors": ["Against 15 barriers of small molecules on Ru, Rh, Ir and NiAl, derived from measurements (three are those of functionals that match molecular beams, one of them RPBE), the mean absolute error was 0.41 eV (46% of the mean size) in rev-vdW-DF2, 0.50 (55%) in r²SCAN+rVV10, 0.35 (39%) in optB88-vdW and 0.16 (18%) in RPBE. On average rev-vdW-DF2 put the 7 from the gas 0.56 eV (77%) too low, the 5 splittings on the surface 0.29 eV (31%) too low and the 3 recombinations 0.28 eV (22%) too high. In rev-vdW-DF2, 29 differences between them of over 0.2 eV (0.87 on average) were 58% off, and 86% had the right sign. So rev-vdW-DF2 missed our pass mark (0.2 eV and 25%, with differences under 50% off and 85% right in sign). RPBE met it. Trends between faces are barely tested. No measured case had a halogen, a precursor or a large ligand, or was on Mo or a silicide.", "A random 162 steps were searched again on PET-MAD alone, about three times as hard and from another seed. In rev-vdW-DF2 its top was over 0.1 eV lower (about 14% of a typical barrier) in 24, and that much higher in 11. Only 10 of the lower ones were converged saddles that lead to the products, and those were at most 0.5 eV lower.", "As a test of the program alone, VASP made r²SCAN+rVV10 single points on the same structures for 1099 steps of smaller fragments without spin. Its barriers differed from our DFT code's by a mean 0.004 eV (0.6% of their mean size), and by at most 0.03."], "outcome": "The top is a saddle that was converged on DFT's forces, with a negative curvature along its mode. DFT relaxations from its two sides gave the structures before and after it. Those could stop at 0.05 eV/Å, so either may be a shelf and no true minimum.", "top_above_the_reactants_eV": {"r²SCAN+rVV10": 1.07, "optB88-vdW": 0.85, "RPBE": 0.73}, "reaction_energy_eV": {"rev-vdW-DF2": -0.72, "r²SCAN+rVV10": -0.86, "optB88-vdW": -0.81, "RPBE": -0.86, "range": "0.14 eV, 17% of their mean size (0.14 eV without RPBE)", "signs": "agree"}, "rates": {"about": "By transition-state theory, at kT/h over the highest in free energy of the top and the two sides, with no tunnelling, diffusion or count of equivalent paths. Where two fragments meet, a constant is per site, and is to be multiplied by both coverages. The adsorbate's atoms vibrate harmonically on a rigid slab, with imaginary modes and those under 50 cm⁻¹ raised to that, which understates the entropy of what is loosely bound.", "°C": [200, 300, 400], "forward": {"rev-vdW-DF2_zero_point_change_to_the_top_eV": -0.01, "rev-vdW-DF2_prefactor_over_the_top_at_300_°C_per_s": "2.1e+14", "log10_rate_constant_per_s": {"rev-vdW-DF2": [4.1, 6.0, 7.3], "r²SCAN+rVV10": [2.9, 5.0, 6.5], "optB88-vdW": [5.3, 7.0, 8.1], "RPBE": [6.6, 8.0, 9.0], "range": [3.7, 3.0, 2.5], "range_without_RPBE": [2.4, 2.0, 1.6]}}, "backward": {"rev-vdW-DF2_zero_point_change_to_the_top_eV": 0.0, "rev-vdW-DF2_prefactor_over_the_top_at_300_°C_per_s": "4.9e+13", "log10_rate_constant_per_s": {"rev-vdW-DF2": [-4.3, -1.1, 1.2], "r²SCAN+rVV10": [-6.9, -3.3, -0.7], "optB88-vdW": [-4.0, -0.9, 1.3], "RPBE": [-3.3, -0.3, 1.8], "range": [3.6, 3.0, 2.5], "range_without_RPBE": [2.9, 2.4, 2.0]}}}, "in_rev-vdW-DF2": {"apart": {"cyclo[C(CH2CH3)(SiH2)CHCHCHCH]*": "Si to 1 Ni; C to 1 Ni; C to 1 Si (×3)", "(EtCp)*": "C to 1 Si (×3)", "SiH2*": "Si to 2 Si"}, "along_the_path": {"before": {"eV_against_the_top_on_the_structures_mesh": -0.07, "parting_C8–Si9_Å": 2.02, "bonded": "Si to 1 Ni and 2 Si; C to 1 Si"}, "top": {"eV_against_the_top_on_the_structures_mesh": 0.0, "parting_C8–Si9_Å": 2.47, "bonded": "Si to 1 Ni and 1 Si; C to 1 Si"}, "after": {"eV_against_the_top_on_the_structures_mesh": -0.3, "parting_C8–Si9_Å": 3.48, "bonded": "Si to 1 Ni and 3 Si; C to 1 Si"}}, "at_the_top": {"bonds_to_the_slab_Å": {"Si9–Ni(s)": [2.23], "Si9–Si(s)": [2.66], "C18–Si(s)": [2.04]}, "own_bonds_Å": {"C1–C5": 1.52, "C5–C8": 1.51, "Si9–H10": 1.5, "Si9–H11": 1.5, "C8–C12": 1.4, "C12–C14": 1.43, "C14–C16": 1.37, "C8–C18": 1.5, "C16–C18": 1.47}, "bader_charge_e": -0.17, "bader_charges_e": {"C1": 0.02, "C5": 0.07, "C8": -0.15, "Si9": 1.61, "C12": -0.07, "C14": -0.04, "C16": -0.04, "C18": -0.49}, "work_function_eV": {"clean": 4.92, "with_it": 4.0}, "d_band_centre_of_the_bonded_atoms_when_clean_eV": -1.9, "largest_move_of_a_slab_atom_Å": 0.21, "wavenumbers_cm-1": "53i 59 73 73 92 126 139 154 206 242 254 284 318 399 414 535 596 620 681 689 752 757 813 851 856 884 890 909 960 992 1032 1044 1056 1087 1154 1205 1245 1266 1312 1363 1372 1407 1419 1439 1442 1494 2080 2094 2893 2933 2946 2984 2997 3010 3102 3111 3129", "structure_Å": "C1 0.00 0.00 3.05; H2 0.75 0.09 2.25; H3 0.36 -0.76 3.76; H4 -0.92 -0.39 2.59; C5 -0.23 1.32 3.76; H6 -0.90 1.14 4.62; H7 0.71 1.69 4.20; C8 -0.88 2.44 2.98; Si9 0.94 3.39 1.61; H10 1.48 4.42 2.55; H11 1.67 2.13 1.97; C12 -0.93 3.76 3.46; H13 -0.22 4.18 4.18; C14 -2.08 4.43 2.96; H15 -2.35 5.47 3.16; C16 -2.82 3.54 2.22; H17 -3.78 3.72 1.75; C18 -2.08 2.27 2.09; H19 -2.64 1.34 2.21; Ni(s) 0.04 3.75 -0.40; Si(s) 2.23 4.65 -0.35; Si(s) -1.60 2.21 0.11"}}, "run_times": ["a search for a fragment's poses with the learned potential PET-MAD (109 atoms): 1,151 s on 16 vCPUs (AMD EPYC).", "a search for a step's saddles with the learned potential PET-MAD (109 atoms): 1,606 s on 16 vCPUs (AMD EPYC).", "rev-vdW-DF2 search for a saddle and its ends in our DFT code, with the learned potential PET-MAD choosing the steps, 3 runs (109 atoms): 559 to 6,324 s each on 16 vCPUs (AMD EPYC).", "rev-vdW-DF2 relaxation of a slab in our DFT code (90 atoms): 40 s on 16 vCPUs (AMD EPYC).", "rev-vdW-DF2 single point on a slab in our DFT code, with a search for lower electronic states, 3 runs (90 to 109 atoms): 25 to 458 s each on 16 vCPUs (AMD EPYC).", "r²SCAN+rVV10 single point on a slab in our DFT code, with a search for lower electronic states, 2 runs (90 to 109 atoms): 171 to 190 s each on 16 vCPUs (AMD EPYC).", "optB88-vdW single point on a slab in our DFT code, with a search for lower electronic states, 2 runs (90 to 109 atoms): 38 to 83 s each on 16 vCPUs (AMD EPYC).", "RPBE single point on a slab in our DFT code, with a search for lower electronic states, 2 runs (90 to 109 atoms): 40 to 63 s each on 16 vCPUs (AMD EPYC).", "searches for saddles and their ends with a learned potential, and not DFT (109 atoms): 26 s on one shared H100.", "rev-vdW-DF2 relaxation of a held top in our DFT code, with the learned potential PET-MAD choosing the steps, 2 runs (109 atoms): 134 to 155 s each on 16 vCPUs (AMD EPYC).", "rev-vdW-DF2 force constants of an adsorbate by finite differences in our DFT code, 4 runs (109 atoms): 572 to 963 s each on 16 vCPUs (AMD EPYC)."]}